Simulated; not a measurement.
{"formula": "V6O13", "space_group": "Cm", "property": "Bader charges", "method": {"name": "r²SCAN+U (U = 1 eV on V), with Bader's analysis of the density", "program": "our DFT code", "known_error": "In our tests on over 100 crystals, our DFT code's and VASP's mean charges of an element differed by 0.01 e in the median, and by about 0.3 e at most, in perchlorates, where our DFT code's match a calculation with all the electrons."}, "notes": ["Sites are numbered by element in the order of the structure's list, and are given only where an element's atoms differ by 0.05 e or more.", "A Bader charge is not an oxidation state: in a salt it's usually smaller, and in an alloy it also counts how the atoms share the space.", "Our own script averages the atoms' charges, and gives any maximum of the density on a bond between two like atoms of a non-metal or metalloid to those atoms.", "Electrons between the atoms, as in an electride, count as an atom's unless the density has a maximum there.", "The remaining notes are on the crystal's structure and ground state.", "r²SCAN+U can choose the wrong magnetic order, or give one to a crystal that really has none.", "A U can give moments to a compound with one d electron that really has none, as it does the metal SrVO₃, and VO₂, whose ions really pair."], "caution": "The crystal's structure or ground state is in some doubt; see the notes after the results.", "values": {"mean_charges_e": {"V": 2.27, "O": -1.05}, "charges_of_unlike_sites_e": {"V1": 2.33, "V2": 2.29, "V3": 2.21, "V4": 2.21, "V5": 2.24, "V6": 2.33, "O1": -0.92, "O2": -0.96, "O3": -1.2, "O4": -1.1, "O5": -1.11, "O6": -1.11, "O7": -1.09, "O8": -1.2, "O9": -0.95, "O10": -0.91, "O11": -1.06, "O12": -0.92, "O13": -1.06}, "mean_basin_volumes_Å3": {"V": 6.9, "O": 13.3}}, "structure": {"cell": {"a": 11.941, "b": 3.664, "c": 10.135, "beta": 100.85}, "sites": [["V", "2a", 0, 0, 0], ["V", "2a", 0.0543, 0, 0.3633], ["V", "2a", 0.1259, 0, 0.7256], ["V", "2a", 0.7005, 0, 0.9971], ["V", "2a", 0.7586, 0, 0.3594], ["V", "2a", 0.8266, 0, 0.7231], ["O", "2a", 0.027, 0, 0.1654], ["O", "2a", 0.0899, 0, 0.5598], ["O", "2a", 0.161, 0, 0.9519], ["O", "2a", 0.2323, 0, 0.361], ["O", "2a", 0.2936, 0, 0.7469], ["O", "2a", 0.5325, 0, 0.9764], ["O", "2a", 0.5917, 0, 0.3624], ["O", "2a", 0.6654, 0, 0.7705], ["O", "2a", 0.7346, 0, 0.1625], ["O", "2a", 0.7992, 0, 0.5585], ["O", "2a", 0.853, 0, 0.9552], ["O", "2a", 0.9137, 0, 0.3613], ["O", "2a", 0.9739, 0, 0.7686]], "relaxed_in": "r²SCAN+U (U = 1 eV on V)", "starting_structure": "a measured one from the Crystallography Open Database"}, "ground_state": {"method": "r²SCAN+U", "program": "our DFT code", "energy_above_hull_meV_per_atom": 0, "magnetic_order": "ferromagnetic", "kind_of_order_is_decided_in_this_method": false}, "notes_on_the_results": {"notes": ["The remaining notes are on the crystal's structure and ground state.", "The crystal's relaxation began in space group Pc with 38 atoms in the primitive cell, and ended within 0.03 Å of the higher symmetry of space group Cm.", "The magnetic order is undecided, since the lowest states are too close to rank with confidence.", "The crystal comes out as a metal with its U, which suits insulators: a U favours moments, and an order of charges or orbitals that would open a gap can be missed."]}, "run_times": {"this_property": ["Our DFT code, r²SCAN+U single point with Bader charges (38 atoms, 210 k-points, spin-polarised): 3.9 min on 16 vCPUs (AMD EPYC)."]}}